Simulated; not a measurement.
{"material": "amorphous P₂O₅ on SiGe", "family": "amorphous insulators on silicon, germanium and other cubic channels", "design": {"channel": "SiGe", "host": "P", "guest": null, "share": 0.4, "nitrogen": 0}, "what": "one periodic stack of amorphous P₂O₅ and SiGe(001), with two interfaces", "formula": "Ge44O106P36Si44", "method": "A stack is periodic, with two abrupt interfaces on SiGe(001), and has no native oxide, interlayer, hydrogen or fixed charge. The insulator has just enough extra anions to take the electrons of the faces' cut bonds. The channel is an unstrained, ordered cell of eight atoms, and not a random alloy. The insulator was melted and quenched between the faces by the learned potential PET-MAD, with every mass set to 25 u, under restraints that keep the channel whole, its back bonds free of anions, the anions apart and the film unpolarised. Then r²SCAN relaxed it for up to about eight steps at one k-point, with the channel's inner planes held, and lined up the two sides by the potentials at their atoms. The insulator's edges are medians over 6 cells of the glass alone, which PET-MAD quenched and r²SCAN relaxed. They are from PBE0 with 1/ε∞ of exact exchange, in one snapshot of PET-MAD's zero-point and 300 K vibrations. The channel's edges are HSE06's at r²SCAN's lattice, with the valence edge raised as spin–orbit coupling raises r²SCAN's. The code is our DFT code, but for the channel's lattice and spin–orbit shift and the glass's ε∞, which are VASP's.", "check_against_measurements": {"summary": "This method failed its check, against internal photoemission from one group on 12 channels and photoemission from seven groups on silicon. Between channels, a change in the insulator's conduction edge over the channel's valence edge was 0.68 eV off (root mean square), where 0.5 was allowed and predicting no change gives 0.70. A change of insulator was 0.69 eV off for electrons, against 0.64, and 0.87 for holes, against 0.92. Without silica, both were about twice as far off as predicting no change. Against internal photoemission, the conduction edges of insulators other than silica lay 0.5 eV too low on silicon, on average, and 0.5 eV too high on germanium. Barriers for holes were 0.7 eV too high on average, and Al₂O₃'s and HfO₂'s on silicon 0.9 to 2.3 eV too high. Nine of the alloy channels weren't compared, SiGe among them. The channel's gap, which the barrier for electrons subtracts, is unchecked, as are the density, the permittivity and the bonds.", "properties": {}}, "caveats": ["The potential feels no long-range field, and it sets where the ions near the interface end up, and so the interface's dipole. Melting eight pairs again in r²SCAN moved their mean barriers by up to 0.7 eV, and the standard errors leave that out.", "A stack has a gap if r²SCAN gives it over 0.3 eV at its one k-point. The others are averaged in, and the mean is unsound if they are the majority.", "By our own rule, a cell is partly crystallised if its cations' strongest Bragg peak is over half a perfect crystal's. Glassy ones have 0.15 to 0.4 of it, and some lie between.", "The hybrid's gaps of these glasses can miss those of real films by about 2 eV either way. Silica's is 9.9 eV against a measured 8.9 (Afanas'ev and Stesmans, 2000)."], "this_stack": {"electron_barrier_ev": 4.257, "hole_barrier_ev": 3.77, "r2scan_gap_at_one_k_point_ev": 0.506}, "mean_of_all_stacks": {"electron_barrier_ev": 3.925, "hole_barrier_ev": 4.102, "percent_with_a_gap": 50.0}, "partly_crystallised": false, "strongest_bragg_peak_of_the_cations": 0.222, "mean_atom_of_the_channel_faces": {"bonds_to_insulator_anions": 2.438, "bonds_to_insulator_cations": 0.062, "bonds_along_the_face": 0.0, "share_with_under_four_bonds": 0.0}, "largest_force_left_ev_angstrom": 0.173, "quench_ps": 14.1, "structure_from_learned_potential": {"lattice_angstrom": [[11.106, 0.0, 0.0], [0.0, 11.106, 0.0], [0.0, 0.0, 37.876]], "sites_fractional": [["Si", 0.0191, 0.0404, 0.3656], ["Ge", 0.2476, 0.2309, 0.3615], ["Si", 0.034, 0.4808, 0.3833], ["Ge", 0.206, 0.7145, 0.3634], ["Si", 0.5386, 0.9984, 0.3787], ["Ge", 0.7303, 0.2259, 0.3593], ["Si", 0.5118, 0.5652, 0.3793], ["Ge", 0.7565, 0.7221, 0.3598], ["Si", 0.1119, 0.3801, 0.332], ["Ge", 0.4015, 0.1034, 0.3314], ["Si", 0.106, 0.8765, 0.332], ["Ge", 0.3774, 0.6204, 0.3308], ["Si", 0.609, 0.3835, 0.3311], ["Ge", 0.8826, 0.1246, 0.3241], ["Si", 0.628, 0.8776, 0.3317], ["Ge", 0.8955, 0.6023, 0.3246], ["Si", 0.0052, 0.2548, 0.2919], ["Ge", 0.2458, 0.9985, 0.2956], ["Si", 0.0005, 0.7508, 0.292], ["Ge", 0.2449, 0.4971, 0.2945], ["Si", 0.5033, 0.2487, 0.2938], ["Ge", 0.7471, 0.996, 0.2923], ["Si", 0.5048, 0.7516, 0.2947], ["Ge", 0.7424, 0.4929, 0.2927], ["Si", 0.1223, 0.125, 0.2566], ["Ge", 0.3778, 0.375, 0.2566], ["Si", 0.1223, 0.625, 0.2566], ["Ge", 0.3778, 0.875, 0.2566], ["Si", 0.6223, 0.125, 0.2566], ["Ge", 0.8778, 0.375, 0.2566], ["Si", 0.6223, 0.625, 0.2566], ["Ge", 0.8778, 0.875, 0.2566], ["Si", 0.0027, 0.0, 0.2199], ["Ge", 0.2472, 0.25, 0.2199], ["Si", 0.0027, 0.5, 0.2199], ["Ge", 0.2472, 0.75, 0.2199], ["Si", 0.5027, 0.0, 0.2199], ["Ge", 0.7472, 0.25, 0.2199], ["Si", 0.5027, 0.5, 0.2199], ["Ge", 0.7472, 0.75, 0.2199], ["Si", 0.1223, 0.375, 0.1833], ["Ge", 0.3778, 0.125, 0.1833], ["Si", 0.1223, 0.875, 0.1833], ["Ge", 0.3778, 0.625, 0.1833], ["Si", 0.6223, 0.375, 0.1833], ["Ge", 0.8778, 0.125, 0.1833], ["Si", 0.6223, 0.875, 0.1833], ["Ge", 0.8778, 0.625, 0.1833], ["Si", 0.0027, 0.25, 0.1466], ["Ge", 0.2472, 0.0, 0.1466], ["Si", 0.0027, 0.75, 0.1466], ["Ge", 0.2472, 0.5, 0.1466], ["Si", 0.5027, 0.25, 0.1466], ["Ge", 0.7472, 0.0, 0.1466], ["Si", 0.5027, 0.75, 0.1466], ["Ge", 0.7472, 0.5, 0.1466], ["Si", 0.1223, 0.125, 0.11], ["Ge", 0.3778, 0.375, 0.11], ["Si", 0.1223, 0.625, 0.11], ["Ge", 0.3778, 0.875, 0.11], ["Si", 0.6223, 0.125, 0.11], ["Ge", 0.8778, 0.375, 0.11], ["Si", 0.6223, 0.625, 0.11], ["Ge", 0.8778, 0.875, 0.11], ["Si", 0.0033, 0.0042, 0.0719], ["Ge", 0.2423, 0.2529, 0.0727], ["Si", 0.0116, 0.4958, 0.0736], ["Ge", 0.2484, 0.749, 0.0724], ["Si", 0.5019, 0.001, 0.0746], ["Ge", 0.7538, 0.2475, 0.0738], ["Si", 0.5062, 0.5062, 0.072], ["Ge", 0.7469, 0.7451, 0.0743], ["Si", 0.1098, 0.3644, 0.0337], ["Ge", 0.3841, 0.133, 0.0385], ["Si", 0.1241, 0.8746, 0.0365], ["Ge", 0.4036, 0.658, 0.0347], ["Si", 0.6353, 0.3794, 0.0392], ["Ge", 0.8785, 0.1309, 0.0338], ["Si", 0.5938, 0.8488, 0.0419], ["Ge", 0.8891, 0.624, 0.0396], ["Si", 0.9425, 0.2536, 0.9808], ["Ge", 0.2723, 0.9888, 0.0038], ["Si", 0.9687, 0.7784, 0.0038], ["Ge", 0.2781, 0.4462, 0.9945], ["Si", 0.5009, 0.2735, 0.0051], ["Ge", 0.7386, 0.9691, 0.0076], ["Si", 0.439, 0.7655, 0.9796], ["Ge", 0.7765, 0.4882, 0.0017], ["O", 0.6241, 0.1185, 0.3726], ["P", 0.7479, 0.6869, 0.7062], ["O", 0.8311, 0.7321, 0.4022], ["P", 0.448, 0.333, 0.7292], ["O", 0.5464, 0.5134, 0.6547], ["O", 0.6961, 0.6043, 0.6106], ["O", 0.8885, 0.5952, 0.8514], ["O", 0.8848, 0.1811, 0.8921], ["P", 0.2901, 0.7049, 0.7912], ["P", 0.0889, 0.409, 0.5117], ["O", 0.091, 0.5403, 0.4948], ["O", 0.3352, 0.5232, 0.6824], ["O", 0.0658, 0.5582, 0.6979], ["O", 0.9868, 0.1902, 0.4401], ["O", 0.1712, 0.6768, 0.9367], ["P", 0.5676, 0.615, 0.6162], ["O", 0.3366, 0.4196, 0.7361], ["O", 0.5003, 0.5149, 0.5884], ["O", 0.2178, 0.1858, 0.9167], ["O", 0.9716, 0.6322, 0.4454], ["O", 0.1334, 0.1256, 0.3758], ["O", 0.4748, 0.3201, 0.9139], ["O", 0.2301, 0.1799, 0.5512], ["O", 0.885, 0.6278, 0.506], ["O", 0.7211, 0.7779, 0.4884], ["O", 0.4981, 0.2844, 0.4518], ["P", 0.572, 0.242, 0.9262], ["O", 0.9161, 0.3933, 0.7169], ["O", 0.7475, 0.5888, 0.9647], ["P", 0.9729, 0.5318, 0.8736], ["O", 0.8238, 0.773, 0.7303], ["O", 0.296, 0.5856, 0.7669], ["P", 0.9483, 0.271, 0.8576], ["O", 0.2471, 0.674, 0.7137], ["O", 0.5533, 0.5709, 0.789], ["O", 0.462, 0.3369, 0.6872], ["P", 0.1763, 0.306, 0.9359], ["O", 0.1232, 0.7465, 0.6607], ["O", 0.9968, 0.3818, 0.5371], ["O", 0.8666, 0.8776, 0.9986], ["O", 0.1516, 0.7711, 0.868], ["O", 0.4527, 0.6608, 0.4098], ["O", 0.3066, 0.6097, 0.8894], ["O", 0.9319, 0.0252, 0.4005], ["O", 0.5528, 0.6238, 0.4781], ["O", 0.8861, 0.135, 0.9565], ["P", 0.4526, 0.532, 0.4913], ["P", 0.1892, 0.0511, 0.927], ["O", 0.5615, 0.4128, 0.7424], ["O", 0.9541, 0.3974, 0.8826], ["O", 0.3333, 0.5271, 0.9534], ["P", 0.7112, 0.9217, 0.9259], ["O", 0.7835, 0.0794, 0.4497], ["O", 0.9486, 0.7956, 0.7866], ["O", 0.2612, 0.5342, 0.5874], ["O", 0.3722, 0.3943, 0.6296], ["P", 0.6609, 0.6715, 0.9434], ["O", 0.5114, 0.032, 0.476], ["P", 0.8403, 0.6073, 0.4249], ["O", 0.0674, 0.3816, 0.4147], ["O", 0.6461, 0.6101, 0.373], ["O", 0.383, 0.4777, 0.4568], ["O", 0.582, 0.7387, 0.973], ["P", 0.0463, 0.6186, 0.9474], ["O", 0.8877, 0.3926, 0.4577], ["O", 0.255, 0.769, 0.4069], ["O", 0.2581, 0.3073, 0.9689], ["P", 0.3705, 0.4651, 0.5905], ["P", 0.8005, 0.729, 0.5228], ["P", 0.3021, 0.6299, 0.9295], ["P", 0.3302, 0.565, 0.726], ["O", 0.4822, 0.7114, 0.6227], ["O", 0.6857, 0.981, 0.9623], ["O", 0.7463, 0.7829, 0.9323], ["P", 0.9425, 0.7391, 0.7527], ["O", 0.8466, 0.5967, 0.6908], ["O", 0.0709, 0.2255, 0.8543], ["O", 0.4199, 0.854, 0.4436], ["O", 0.1229, 0.5948, 0.3828], ["O", 0.8486, 0.3641, 0.98], ["O", 0.5047, 0.8096, 0.5168], ["P", 0.2018, 0.6535, 0.8612], ["O", 0.2658, 0.9625, 0.9106], ["O", 0.3214, 0.3217, 0.4095], ["O", 0.0607, 0.5227, 0.9738], ["O", 0.4429, 0.2147, 0.7442], ["O", 0.4375, 0.054, 0.4103], ["O", 0.429, 0.4006, 0.003], ["P", 0.5523, 0.7262, 0.8081], ["P", 0.4233, 0.3763, 0.4294], ["P", 0.9175, 0.0877, 0.9192], ["O", 0.8448, 0.9689, 0.915], ["O", 0.6409, 0.7846, 0.7856], ["O", 0.1779, 0.4104, 0.9129], ["P", 0.4319, 0.448, 0.6626], ["O", 0.8561, 0.8153, 0.5458], ["O", 0.6628, 0.7405, 0.6824], ["O", 0.0985, 0.3269, 0.4767], ["O", 0.6889, 0.5929, 0.7348], ["O", 0.1114, 0.5438, 0.8609], ["O", 0.2249, 0.3925, 0.5233], ["O", 0.6795, 0.6569, 0.5344], ["P", 0.3917, 0.7867, 0.4089], ["O", 0.0664, 0.7678, 0.4914], ["O", 0.3703, 0.5784, 0.5173], ["O", 0.5145, 0.4415, 0.405], ["O", 0.1951, 0.7883, 0.7826], ["O", 0.1815, 0.0505, 0.9684], ["O", 0.0456, 0.7668, 0.724], ["O", 0.8504, 0.2838, 0.8324], ["O", 0.3847, 0.348, 0.5662], ["O", 0.2787, 0.6308, 0.8272], ["O", 0.8247, 0.2309, 0.3988], ["P", 0.298, 0.2823, 0.5391], ["O", 0.3955, 0.9015, 0.9865], ["P", 0.8674, 0.1263, 0.4241], ["O", 0.6241, 0.2156, 0.5072], ["P", 0.0088, 0.6535, 0.4852], ["O", 0.536, 0.4228, 0.502], ["O", 0.6207, 0.9451, 0.8993], ["O", 0.3892, 0.2522, 0.5074], ["P", 0.1189, 0.6936, 0.6952], ["O", 0.0479, 0.0394, 0.9164], ["O", 0.976, 0.5916, 0.9132], ["O", 0.896, 0.5195, 0.393], ["O", 0.539, 0.7049, 0.8456], ["O", 0.9865, 0.7334, 0.9624], ["P", 0.5697, 0.5512, 0.7504], ["P", 0.5979, 0.7287, 0.5056], ["O", 0.0486, 0.2756, 0.9513], ["P", 0.9394, 0.5203, 0.7146], ["O", 0.6061, 0.9362, 0.4161], ["P", 0.9969, 0.3291, 0.4475], ["O", 0.4679, 0.6109, 0.7268], ["O", 0.3799, 0.7369, 0.9402], ["O", 0.4193, 0.7569, 0.7901], ["O", 0.9396, 0.5933, 0.7513], ["P", 0.5222, 0.2816, 0.4947], ["O", 0.5543, 0.2147, 0.9689], ["P", 0.5009, 0.9808, 0.4412], ["O", 0.4339, 0.8556, 0.3764], ["O", 0.592, 0.6133, 0.9158]]}, "structure_after_r2scan": {"lattice_angstrom": [[11.106, 0.0, 0.0], [0.0, 11.106, 0.0], [0.0, 0.0, 37.876]], "sites_fractional": [["Si", 0.0183, 0.0459, 0.3662], ["Ge", 0.2411, 0.2387, 0.3624], ["Si", 0.027, 0.4871, 0.3826], ["Ge", 0.2034, 0.7199, 0.3638], ["Si", 0.5293, 0.0035, 0.3766], ["Ge", 0.7271, 0.2291, 0.3599], ["Si", 0.5079, 0.5571, 0.375], ["Ge", 0.7429, 0.7319, 0.3624], ["Si", 0.1075, 0.3833, 0.3312], ["Ge", 0.3926, 0.111, 0.3316], ["Si", 0.1055, 0.8816, 0.3333], ["Ge", 0.3696, 0.6255, 0.3306], ["Si", 0.6059, 0.3867, 0.3326], ["Ge", 0.8797, 0.1298, 0.3253], ["Si", 0.6227, 0.8811, 0.3301], ["Ge", 0.8738, 0.6264, 0.3228], ["Si", 0.0037, 0.2542, 0.2917], ["Ge", 0.2454, 0.9986, 0.2955], ["Si", 0.0046, 0.7542, 0.2923], ["Ge", 0.2442, 0.4975, 0.294], ["Si", 0.5033, 0.2499, 0.2943], ["Ge", 0.7489, 0.9971, 0.2924], ["Si", 0.5023, 0.75, 0.2942], ["Ge", 0.7404, 0.4904, 0.293], ["Si", 0.1223, 0.125, 0.2566], ["Ge", 0.3778, 0.375, 0.2566], ["Si", 0.1223, 0.625, 0.2566], ["Ge", 0.3778, 0.875, 0.2566], ["Si", 0.6223, 0.125, 0.2566], ["Ge", 0.8778, 0.375, 0.2566], ["Si", 0.6223, 0.625, 0.2566], ["Ge", 0.8778, 0.875, 0.2566], ["Si", 0.0027, 0.0, 0.2199], ["Ge", 0.2472, 0.25, 0.2199], ["Si", 0.0027, 0.5, 0.2199], ["Ge", 0.2472, 0.75, 0.2199], ["Si", 0.5027, 0.0, 0.2199], ["Ge", 0.7472, 0.25, 0.2199], ["Si", 0.5027, 0.5, 0.2199], ["Ge", 0.7472, 0.75, 0.2199], ["Si", 0.1223, 0.375, 0.1833], ["Ge", 0.3778, 0.125, 0.1833], ["Si", 0.1223, 0.875, 0.1833], ["Ge", 0.3778, 0.625, 0.1833], ["Si", 0.6223, 0.375, 0.1833], ["Ge", 0.8778, 0.125, 0.1833], ["Si", 0.6223, 0.875, 0.1833], ["Ge", 0.8778, 0.625, 0.1833], ["Si", 0.0027, 0.25, 0.1466], ["Ge", 0.2472, 0.0, 0.1466], ["Si", 0.0027, 0.75, 0.1466], ["Ge", 0.2472, 0.5, 0.1466], ["Si", 0.5027, 0.25, 0.1466], ["Ge", 0.7472, 0.0, 0.1466], ["Si", 0.5027, 0.75, 0.1466], ["Ge", 0.7472, 0.5, 0.1466], ["Si", 0.1223, 0.125, 0.11], ["Ge", 0.3778, 0.375, 0.11], ["Si", 0.1223, 0.625, 0.11], ["Ge", 0.3778, 0.875, 0.11], ["Si", 0.6223, 0.125, 0.11], ["Ge", 0.8778, 0.375, 0.11], ["Si", 0.6223, 0.625, 0.11], ["Ge", 0.8778, 0.875, 0.11], ["Si", 0.9997, 0.0025, 0.0708], ["Ge", 0.2452, 0.2493, 0.073], ["Si", 0.0111, 0.4962, 0.0742], ["Ge", 0.2486, 0.7488, 0.0728], ["Si", 0.4999, 0.9999, 0.0746], ["Ge", 0.7509, 0.2479, 0.0733], ["Si", 0.504, 0.5072, 0.0724], ["Ge", 0.7499, 0.7414, 0.0748], ["Si", 0.0912, 0.3461, 0.0376], ["Ge", 0.3785, 0.1224, 0.0361], ["Si", 0.1155, 0.865, 0.0358], ["Ge", 0.4228, 0.6768, 0.038], ["Si", 0.6246, 0.3759, 0.0394], ["Ge", 0.8613, 0.1191, 0.032], ["Si", 0.589, 0.8399, 0.0445], ["Ge", 0.8836, 0.6144, 0.0384], ["Si", 0.8996, 0.23, 0.978], ["Ge", 0.2598, 0.9762, 0.0025], ["Si", 0.9574, 0.7697, 0.0023], ["Ge", 0.2414, 0.4083, 0.9946], ["Si", 0.4852, 0.2758, 0.0052], ["Ge", 0.7231, 0.9531, 0.0063], ["Si", 0.4214, 0.7502, 0.9785], ["Ge", 0.7656, 0.4781, 0.0021], ["O", 0.6165, 0.122, 0.3698], ["P", 0.7532, 0.6353, 0.7053], ["O", 0.8191, 0.738, 0.4041], ["P", 0.4478, 0.2932, 0.7281], ["O", 0.5538, 0.4729, 0.6513], ["O", 0.6733, 0.6023, 0.6062], ["O", 0.8799, 0.5826, 0.8484], ["O", 0.8678, 0.1621, 0.8861], ["P", 0.3078, 0.6625, 0.7944], ["P", 0.0439, 0.4178, 0.5142], ["O", 0.0483, 0.5542, 0.5024], ["O", 0.3507, 0.5004, 0.6841], ["O", 0.0667, 0.5579, 0.6818], ["O", 0.9822, 0.1966, 0.4411], ["O", 0.1487, 0.651, 0.9352], ["P", 0.5491, 0.5918, 0.6172], ["O", 0.3383, 0.3819, 0.7354], ["O", 0.4774, 0.4996, 0.5878], ["O", 0.1756, 0.1574, 0.9147], ["O", 0.9545, 0.635, 0.447], ["O", 0.1308, 0.1321, 0.3774], ["O", 0.4169, 0.2916, 0.9114], ["O", 0.1843, 0.1785, 0.552], ["O", 0.8409, 0.6442, 0.5034], ["O", 0.6699, 0.7931, 0.4896], ["O", 0.4606, 0.2939, 0.4542], ["P", 0.5359, 0.2514, 0.9231], ["O", 0.9765, 0.362, 0.7072], ["O", 0.7406, 0.5912, 0.9675], ["P", 0.9556, 0.5145, 0.872], ["O", 0.8353, 0.7249, 0.7264], ["O", 0.3228, 0.5446, 0.7703], ["P", 0.9277, 0.2603, 0.8529], ["O", 0.2353, 0.6166, 0.7205], ["O", 0.5705, 0.5247, 0.7906], ["O", 0.4648, 0.3057, 0.6862], ["P", 0.1457, 0.274, 0.9369], ["O", 0.1956, 0.7424, 0.6634], ["O", 0.9412, 0.3781, 0.5342], ["O", 0.8584, 0.8721, 0.9966], ["O", 0.1517, 0.738, 0.8657], ["O", 0.4542, 0.6609, 0.4064], ["O", 0.2906, 0.57, 0.8919], ["O", 0.934, 0.0269, 0.4016], ["O", 0.5066, 0.6341, 0.4791], ["O", 0.8342, 0.1286, 0.9504], ["P", 0.3981, 0.5469, 0.4883], ["P", 0.1495, 0.0223, 0.926], ["O", 0.5622, 0.3692, 0.743], ["O", 0.9273, 0.3811, 0.8803], ["O", 0.3021, 0.5026, 0.9576], ["P", 0.6744, 0.9033, 0.9242], ["O", 0.7905, 0.0698, 0.4523], ["O", 0.9662, 0.7536, 0.7813], ["O", 0.2406, 0.5237, 0.5944], ["O", 0.3627, 0.3723, 0.6307], ["P", 0.645, 0.655, 0.9439], ["O", 0.5253, 0.0267, 0.4747], ["P", 0.8265, 0.6085, 0.4247], ["O", 0.0567, 0.3881, 0.4144], ["O", 0.6425, 0.6084, 0.3718], ["O", 0.3498, 0.4893, 0.4513], ["O", 0.5648, 0.7299, 0.9711], ["P", 0.0206, 0.6017, 0.9465], ["O", 0.8692, 0.3953, 0.4549], ["O", 0.2569, 0.7695, 0.4074], ["O", 0.2363, 0.2709, 0.9681], ["P", 0.3477, 0.4506, 0.5933], ["P", 0.7561, 0.7408, 0.5221], ["P", 0.2784, 0.6001, 0.9313], ["P", 0.3406, 0.5271, 0.7283], ["O", 0.4577, 0.6724, 0.6313], ["O", 0.663, 0.9588, 0.9614], ["O", 0.7208, 0.766, 0.9278], ["P", 0.9609, 0.7034, 0.7466], ["O", 0.846, 0.5439, 0.6878], ["O", 0.0518, 0.2208, 0.8489], ["O", 0.4289, 0.8517, 0.442], ["O", 0.1186, 0.5987, 0.3823], ["O", 0.8221, 0.3521, 0.9773], ["O", 0.4551, 0.8095, 0.5211], ["P", 0.1951, 0.6169, 0.8612], ["O", 0.2164, 0.9319, 0.9071], ["O", 0.3007, 0.3223, 0.407], ["O", 0.0273, 0.508, 0.9738], ["O", 0.4392, 0.1726, 0.7411], ["O", 0.4366, 0.0571, 0.4109], ["O", 0.3934, 0.3893, 0.0079], ["P", 0.5782, 0.6795, 0.809], ["P", 0.399, 0.3825, 0.4276], ["P", 0.8784, 0.0726, 0.9153], ["O", 0.7976, 0.9612, 0.9082], ["O", 0.6535, 0.7377, 0.7824], ["O", 0.1425, 0.3844, 0.9165], ["P", 0.4359, 0.4188, 0.6624], ["O", 0.8122, 0.8242, 0.5459], ["O", 0.6621, 0.6874, 0.6833], ["O", 0.0778, 0.3481, 0.478], ["O", 0.702, 0.5419, 0.7356], ["O", 0.0968, 0.5144, 0.8613], ["O", 0.1728, 0.4016, 0.5318], ["O", 0.6389, 0.6634, 0.5343], ["P", 0.3944, 0.786, 0.4073], ["O", 0.0302, 0.7802, 0.4941], ["O", 0.3005, 0.5954, 0.5088], ["O", 0.4962, 0.4383, 0.404], ["O", 0.2172, 0.7476, 0.7834], ["O", 0.1578, 0.0235, 0.9671], ["O", 0.0566, 0.7477, 0.7176], ["O", 0.8292, 0.2738, 0.828], ["O", 0.3473, 0.3392, 0.5668], ["O", 0.279, 0.5851, 0.8294], ["O", 0.814, 0.2249, 0.4012], ["P", 0.2481, 0.2845, 0.541], ["O", 0.3784, 0.8876, 0.9828], ["P", 0.866, 0.1237, 0.4257], ["O", 0.5599, 0.2305, 0.5143], ["P", 0.974, 0.6657, 0.4874], ["O", 0.4725, 0.4379, 0.5043], ["O", 0.5704, 0.9205, 0.9018], ["O", 0.3283, 0.266, 0.5058], ["P", 0.1435, 0.675, 0.6918], ["O", 0.0042, 0.0135, 0.9203], ["O", 0.9531, 0.5738, 0.9118], ["O", 0.8896, 0.5286, 0.392], ["O", 0.5876, 0.6615, 0.8467], ["O", 0.9701, 0.7227, 0.9605], ["P", 0.5802, 0.5066, 0.7516], ["P", 0.5511, 0.7366, 0.5074], ["O", 0.0222, 0.2423, 0.955], ["P", 0.9669, 0.4907, 0.705], ["O", 0.6076, 0.9395, 0.4125], ["P", 0.983, 0.3366, 0.4468], ["O", 0.4807, 0.5723, 0.7288], ["O", 0.3584, 0.7068, 0.9409], ["O", 0.4367, 0.7122, 0.7983], ["O", 0.9742, 0.559, 0.7424], ["P", 0.4653, 0.2963, 0.4975], ["O", 0.5382, 0.238, 0.9664], ["P", 0.5077, 0.9808, 0.4395], ["O", 0.4287, 0.8612, 0.375], ["O", 0.5765, 0.5765, 0.9208]]}, "definitions": "The barrier for holes is the channel's valence edge less the insulator's, and that for electrons is the insulator's conduction edge less the channel's. By our own rule, the glass's valence edge passes over one filled level for every 20 anions, which in oxides usually puts it 0.2 to 0.7 eV under the highest, and with nitrogen can put it further. Its conduction edge passes over up to as many empty levels that are spread over fewer than ten atoms.", "run_times": ["r²SCAN and HSE06 on the channel's crystal in our DFT code (8 atoms): 40 s on 16 vCPUs (AMD EPYC).", "melt, quench and vibrations of the glass with PET-MAD, 6 runs (112 atoms): 2,227 to 4,585 s each on 4 vCPUs (AMD EPYC).", "r²SCAN relaxation of the glass in our DFT code, 6 runs (112 atoms): 419 to 1,302 s each on 16 vCPUs (AMD EPYC, Intel Xeon).", "levels of the glass in our DFT code, once with HSE06 and twice with dielectric-dependent PBE0, 6 runs (112 atoms): 231 to 445 s each on 16 vCPUs (AMD EPYC, Intel Xeon).", "melt and quench of the insulator on the channel with PET-MAD, 10 runs (230 atoms): 1,187 to 2,757 s each on 16 vCPUs (AMD EPYC).", "r²SCAN relaxation of the stack in our DFT code, 10 runs (230 atoms): 268 to 618 s each on 16 vCPUs (AMD EPYC, Intel Xeon)."]}